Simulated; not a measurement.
{"formula": "EuSe", "space_group": "Fm-3m", "property": "relaxed structure and ground state", "method": {"name": "r²SCAN", "program": "VASP 6.6.1", "in_general": "The crystal is relaxed with density functional theory in VASP, a plane-wave PAW code, using r²SCAN, a meta-GGA functional, with spin. DFT starts from a learned potential's guess (PET-MAD or PET-OMat) where that lies near the starting structure, and from the starting structure too where the guess goes far. A few collinear magnetic orders are tried wherever a moment survives, and the relaxation keeps the starting symmetry unless such an order lowers it. All this is at 0 K, for perfectly ordered crystals, without zero-point energy, spin–orbit coupling, a Hubbard U or long-range dispersion forces. VASP gives the energies, forces and stresses, and our own optimiser moves the atoms and the cell, with the stress corrected for the finite cutoff.", "caveats": ["r²SCAN can make the volume of a compound of divalent Eu 5% too small. It also binds trivalent Eu too weakly, by about 0.6 eV for each Eu atom beyond its usual error, in our test against measurement.", "The ground state's runs didn't search the filling of the open d or f shell, so a state of lower energy, perhaps with a gap, may have been missed."]}, "notes": ["r²SCAN can make the volume of a compound of divalent Eu 5% too small. It also binds trivalent Eu too weakly, by about 0.6 eV for each Eu atom beyond its usual error, in our test against measurement."], "caution": "Some of these results are doubtful; see the notes after them.", "structure": {"cell": {"a": 6.109}, "sites": [["Eu", "4a", 0, 0, 0], ["Se", "4b", 0.5, 0.5, 0.5]], "relaxed_in": "r²SCAN", "starting_structure": "a measured one from the Crystallography Open Database", "before_relaxation": {"space_group": "Fm-3m", "cell": {"a": 6.191}, "sites": [["Eu", "4a", 0, 0, 0], ["Se", "4b", 0.5, 0.5, 0.5]]}}, "values": {"volume_Å3_per_atom": 28.5, "density_g_per_cm3": 6.73, "formation_energy_eV_per_atom": -2.329, "cohesive_energy_eV_per_atom": 4.71, "band_gap_eV": 0.0, "magnetic_order": "ferromagnetic", "net_spin_moment_μB_per_formula_unit": 7.0, "largest_atomic_spin_moment_μB": 6.83}, "measured": ["Measured at an unlisted temperature: a = 6.191 Å (Wyckoff, Crystal Structures, volume 1, 1963; COD 9008634). The relaxed volume is 3.9% smaller."], "notes_on_the_results": {"notes": ["Relaxed EuSe: space group Fm-3m, 2 atoms in the primitive cell, 28.50 Å³ per atom, 6.73 g/cm³", "Neighbours: Eu has 6 Se at 3.05 Å [EuSe₆ octahedron]. Se has 6 Eu at 3.05 Å.", "Formation energy: −2.329 eV per atom, from distorted bcc Eu (space group Cmme, antiferromagnetic in r²SCAN) and trigonal Se (space group P3_121).", "Magnetism: ferromagnetic, with a net moment of 7.00 μB per formula unit (μ₀M = 1.431 T). The pairs that Se bridges at over 140° are Eu–Se–Eu at 6.11 Å (180°). The moments within atomic spheres, whose radii are about 0.4 of each atom's shortest bond and so grow with it, are Eu 6.83, Se −0.07 μB.", "This is the lowest state found from five collinear starts. On the structure relaxed from parallel spins, rougher runs with fewer k-points give the states these energies in meV per Eu, by the share of Eu–Eu pairs that are opposed: parallel, 0; 1/4 at 4.32 Å and half at 6.10 Å, +13.3; half at 4.32 Å and all at 6.10 Å, +24; 2/3 at 4.32 Å and none at 6.10 Å, +25. With each relaxed and with the full k-points, the best other state of short period lies 24 meV per Eu higher. An order that turns over less often, as with two layers up and two down, or unevenly, as with one spin in four, lies closer to parallel spins, at +13.2 meV per Eu with the full k-points, but isn't counted as the best other state. The list leaves out further states, from +29 up.", "Band gap (r²SCAN): none, as the valence and conduction bands overlap, by at least 0.18 eV. The density of states at the Fermi level, averaged over about 0.1 eV, is 0.30 per eV per atom. Its spin polarisation is 95%, in favour of the majority spin. It is on the verge of being a half-metal, and isn't counted as one: the minority spin has a gap of 2.54 eV, with the Fermi level within 0.05 eV of its upper edge. But r²SCAN puts europium's filled 4f states too high, which often closes a gap, and makes what is said of the two spins unreliable. The electrons here nearly fill whole bands, so the real crystal may well be a semiconductor."], "on_the_method": {"caveats": ["The density of states at the Fermi level, averaged over about 0.1 eV, is 0.30 per eV per atom. Its spin polarisation is 95%, in favour of the majority spin. It is on the verge of being a half-metal, and isn't counted as one: the minority spin has a gap of 2.54 eV, with the Fermi level within 0.05 eV of its upper edge. But r²SCAN puts europium's filled 4f states too high, which often closes a gap, and makes what is said of the two spins unreliable."]}}, "run_times": {"this_calculation": ["VASP, r²SCAN single point, 7 runs (spin-polarised, light settings): from 32 s (2 atoms, 5×5×5 k-mesh) to 8.8 min (8 atoms, 256 k-points) on 4 vCPUs (AMD EPYC), summing to 26 min.", "VASP, r²SCAN single point (8 atoms, 1,024 k-points, spin-polarised): 19 min on 16 vCPUs (Intel Xeon).", "The learned potential PET-OMat, finite-difference Hessian to precondition DFT's relaxation, 4 runs: from 8 s (2 atoms) to 12 s (4 atoms) on 4 vCPUs (AMD EPYC), summing to 41 s.", "VASP, r²SCAN relaxation (2 atoms, 1,024 k-points, spin-polarised, 2 steps): 2.4 min on 4 vCPUs (AMD EPYC).", "VASP, r²SCAN relaxation, 3 runs (spin-polarised, 3 steps): from 2.7 min (2 atoms, 2,000 k-points) to 20 min (4 atoms, 2,048 k-points) on 16 vCPUs, summing to 26 min.", "VASP, r²SCAN single point with band energies (2 atoms, 16×16×16 k-mesh, bands at 77 k-points, spin-polarised): 1.9 min on 16 vCPUs (Intel Xeon).", "Together these used 15 vCPU-hours."]}}